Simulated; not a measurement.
{"guest": "Zr", "face": "δ-Ni₂Si(100)", "about": "Zr in place of Ni, from the face inwards. That bears on whether it gathers at the face of a growing film of Ni2Si, or is buried in it. The face was cut from the crystal with a = 5.02, b = 3.71, c = 7.04 Å, with Ni outermost.", "method": "Plane-wave PAW DFT in VASP 6.6.1, with its usual datasets at 450 eV. rev-vdW-DF2 made the structures, from the proposals of the learned potential PET-MAD. RPBE, BEEF-vdW and r²SCAN+rVV10 are single points on those, with all lengths scaled to each one's own lattice. The face is an ideal one, in a small cell with no other defect, and energies are electronic unless they say otherwise. The slab is Ni40Si20, 11.9 Å thick with its lowest 24 atoms held, in a cell of 0.52 nm² by 25.6 Å. Its k-mesh is 3×3 for structures and 4×5 shifted for energies, which are extrapolated from a Gaussian smearing of 0.2 eV, and have a dipole correction. The slab's runs have no spin, and each state was tested for a magnet from one start in rev-vdW-DF2. As the clean slab relaxed, an atom moved by 0.44 Å from the ideal cut. Against rev-vdW-DF2's, lengths are +1.2% in RPBE, +0.7% in BEEF-vdW, -0.9% in r²SCAN+rVV10. The guest is counted from solid Zr, and the atom that it replaces from ferromagnetic solid Ni, which needn't be in equilibrium with this compound.", "search": "One Ni atom was replaced in each of 4 of its planes, which belong to 2 unlike sublattices. Energies are compared within each. At each site, PET-MAD relaxed 32 starts up to 1.5 Å off the site, and DFT the lowest one or two that stayed within 2.4 Å of it and left the other atoms on theirs. Any structure in which whole planes of the film had slid was set aside, even if lower, since these values are for the unfaulted film. The guest may be lower between the atoms, on top of the face, or where a neighbour has filled the site, none of which is sought here, and nor is any barrier.", "known_errors": ["Our check against measurements, mostly quoted ones, had only lone atoms in pure metals, with no halogen and only two on a lattice site. It added the interstitials' zero-point energies. For the deepest H's energy against the enthalpy of solution in the bulk, in 14 cases (H), rev-vdW-DF2 was off by a mean 0.11 eV (24% of their mean size), and by 21% in the changes between them, which met our mark. The first figure is 42% in RPBE, 52% in BEEF-vdW and 23% in r²SCAN+rVV10. For the face's state against the deepest, beside the enthalpy of segregation, in 15 cases (C, S, Si and H), rev-vdW-DF2 was off by a mean 0.29 eV (23% of their mean size), and by 56% in the changes between them, which missed our mark. The first figure is 25% in RPBE, 25% in BEEF-vdW and 30% in r²SCAN+rVV10. Those on a lattice site were off by 0.70 eV (50%) and 0.75 eV (79%), against measurements that we had marked beforehand as weak.", "In random samples, the differences between a case's states and tops moved by a mean 0.01 eV (1% of their mean size) and at most 0.10 eV, in 174 cases, with two more k-points each way in rev-vdW-DF2. Lone atoms' formation energies then moved by a mean 0.01 eV (1% of their mean size) and at most 0.14 eV, in 171 cases. The Bader charges' grid wasn't tested.", "Our DFT code, a second code with its own datasets, differed on the energies between states and tops by a mean 0.02 eV (1% of their mean size) and at most 0.14 eV, in 122 cases, and in r²SCAN+rVV10 by a mean 0.02 eV (1% of their mean size) and at most 0.15 eV, in 122 cases. It didn't repeat the formation energies.", "On lattice sites, a larger slab moved those differences in rev-vdW-DF2 by a mean 0.11 eV (13% of their mean size) and at most 0.53 eV, in 18 cases, and the formation energies by a mean 0.09 eV (5% of their mean size) and at most 0.59 eV, in 20 cases.", "Between the atoms, a larger slab moved those differences in rev-vdW-DF2 by a mean 0.08 eV (4% of their mean size) and at most 0.37 eV, in 9 cases, and the formation energies by a mean 0.05 eV (4% of their mean size) and at most 0.20 eV, in 9 cases.", "With three times the starts, on the same potential, 1 of 119 states and 1 of 15 tops were new or over 0.05 eV lower."], "sites": [{"site_under_the_outermost_atoms_Å": 0.0, "sublattice": "A", "the_guest_lies": "in the site", "formation_energy_eV": {"rev-vdW-DF2": -0.12, "RPBE": -0.06, "BEEF-vdW": -0.07, "r²SCAN+rVV10": -0.29, "range": "0.23 eV, 170% of their mean size", "signs": "agree"}, "energy_over_that_at_4.4_Å_eV": {"rev-vdW-DF2": -0.69, "RPBE": -0.56, "BEEF-vdW": -0.65, "r²SCAN+rVV10": -1.11, "range": "0.55 eV, 73% of their mean size", "signs": "agree"}, "in_rev-vdW-DF2": {"move_off_the_site_Å": 0.51, "height_over_the_clean_face's_outermost_atoms_Å": 0.48, "nearest_neighbours_Å": {"Si": [2.63, 2.67, 2.68], "Ni": [2.64, 2.69, 2.79, 2.83]}, "bader_charge_e": 1.27, "largest_move_of_a_film_atom_Å": 0.48, "it_and_its_neighbours_Å": "Zr 0.00 0.00 0.48; Si -2.02 -1.27 -0.61; Ni -1.73 0.95 -1.27; Si 0.28 2.15 -1.07; Si 2.05 -1.25 -0.70; Ni 2.22 1.03 -0.63; Ni 0.02 -2.22 -1.21; Ni 0.57 0.09 -2.29"}}, {"site_under_the_outermost_atoms_Å": 0.7, "sublattice": "B", "the_guest_lies": "in the site", "formation_energy_eV": {"rev-vdW-DF2": 0.41, "RPBE": 0.44, "BEEF-vdW": 0.47, "r²SCAN+rVV10": 0.31, "range": "0.16 eV, 39% of their mean size", "signs": "agree"}, "energy_over_that_at_3.8_Å_eV": {"rev-vdW-DF2": -0.58, "RPBE": -0.57, "BEEF-vdW": -0.55, "r²SCAN+rVV10": -0.93, "range": "0.38 eV, 58% of their mean size", "signs": "agree"}, "in_rev-vdW-DF2": {"move_off_the_site_Å": 0.71, "height_over_the_clean_face's_outermost_atoms_Å": -0.34, "nearest_neighbours_Å": {"Ni": [2.42, 2.65, 2.87, 2.97, 2.98], "Si": [2.75, 2.75, 2.8, 2.87]}, "bader_charge_e": 1.42, "largest_move_of_a_film_atom_Å": 1.04, "it_and_its_neighbours_Å": "Zr 0.00 0.00 -0.34; Ni 1.51 -0.73 -2.08; Ni -2.54 -0.68 -0.01; Si 2.02 1.86 -0.43; Si -1.06 -2.50 0.12; Si -2.29 1.47 -0.98; Si -0.12 0.59 -3.14; Ni -0.34 2.50 -1.71; Ni -2.09 -0.44 -2.40; Ni 1.13 -2.74 -0.61"}}, {"site_under_the_outermost_atoms_Å": 3.8, "sublattice": "B", "the_guest_lies": "in the site", "formation_energy_eV": {"rev-vdW-DF2": 0.99, "RPBE": 1.01, "BEEF-vdW": 1.02, "r²SCAN+rVV10": 1.24, "range": "0.25 eV, 23% of their mean size", "signs": "agree"}, "in_rev-vdW-DF2": {"move_off_the_site_Å": 0.41, "height_over_the_clean_face's_outermost_atoms_Å": -3.37, "nearest_neighbours_Å": {"Si": [2.57, 2.6, 2.6, 2.77, 3.01], "Ni": [2.62, 2.62, 2.7, 2.77, 2.82, 2.84, 2.84, 2.84, 2.85]}, "bader_charge_e": 1.34, "largest_move_of_a_film_atom_Å": 0.63, "it_and_its_neighbours_Å": "Zr 0.00 0.00 -3.37; Si -2.25 -1.19 -3.71; Si 2.27 -1.21 -2.97; Si 0.28 2.56 -2.97; Ni 0.28 -2.35 -2.25; Ni -1.78 1.56 -2.25; Ni 1.93 1.02 -1.78; Ni 2.29 1.21 -4.35; Si -0.27 -0.14 -6.12; Ni -1.83 -0.96 -1.45; Ni -0.54 -2.38 -4.81; Ni -2.28 0.90 -4.81; Ni 1.65 -1.17 -5.36; Ni -0.04 2.03 -5.36; Si 0.04 0.02 -0.36"}}, {"site_under_the_outermost_atoms_Å": 4.4, "sublattice": "A", "the_guest_lies": "in the site", "formation_energy_eV": {"rev-vdW-DF2": 0.57, "RPBE": 0.5, "BEEF-vdW": 0.58, "r²SCAN+rVV10": 0.82, "range": "0.32 eV, 52% of their mean size", "signs": "agree"}, "in_rev-vdW-DF2": {"move_off_the_site_Å": 0.27, "height_over_the_clean_face's_outermost_atoms_Å": -4.13, "nearest_neighbours_Å": {"Ni": [2.59, 2.59, 2.65, 2.75, 2.8, 2.8, 2.8, 2.84], "Si": [2.63, 2.63, 2.67, 2.72, 2.73]}, "bader_charge_e": 1.39, "largest_move_of_a_film_atom_Å": 0.54, "it_and_its_neighbours_Å": "Zr 0.00 0.00 -4.13; Ni -0.06 2.08 -2.58; Ni 1.69 -1.22 -2.58; Si -0.46 1.99 -5.79; Si 1.39 -1.50 -5.79; Ni -2.30 -1.21 -3.60; Si 2.15 1.14 -3.02; Si -2.15 1.01 -2.80; Si -0.38 -2.35 -2.80; Ni -0.66 -0.35 -1.48; Ni 1.54 0.81 -6.32; Ni -2.42 0.85 -5.24; Ni -0.67 -2.48 -5.24; Ni -0.68 -0.36 -6.85"}}], "doubts": ["Some of these results are doubtful; see the notes after them."], "notes_on_the_results": {"doubts": ["The clean slab may be a magnet, as its test with spin gave no usable energy.", "The state at 3.8 Å has a whole plane of the film shifted sideways by 0.3 Å, so its energy may depend on the slab's size."]}, "run_times": ["rev-vdW-DF2 single points on a crystal at several volumes in VASP, 3 runs (1 to 12 atoms): 289 to 1,033 s each on 16 vCPUs (AMD EPYC, Intel Xeon).", "RPBE single points on a crystal at several volumes in VASP, 3 runs (1 to 12 atoms): 41 to 621 s each on 16 vCPUs (AMD EPYC, Intel Xeon).", "BEEF-vdW single points on a crystal at several volumes in VASP, 3 runs (1 to 12 atoms): 356 to 1,097 s each on 16 vCPUs (AMD EPYC, Intel Xeon).", "r²SCAN+rVV10 single points on a crystal at several volumes in VASP, 3 runs (1 to 12 atoms): 106 to 1,146 s each on 16 vCPUs (AMD EPYC).", "a search with the learned potential PET-MAD, 5 runs (60 atoms): 47 to 88 s each on 16 vCPUs (AMD EPYC, Intel Xeon).", "rev-vdW-DF2 relaxation of a slab in VASP, with the learned potential PET-MAD choosing the steps, 7 runs (60 atoms): 633 to 1,706 s each on 16 vCPUs (AMD EPYC).", "rev-vdW-DF2 single point on a slab in VASP, with Bader's charges by critic2, 5 runs (60 atoms): 460 to 1,003 s each on 16 vCPUs (AMD EPYC, Intel Xeon).", "RPBE, BEEF-vdW and r²SCAN+rVV10 single points on a slab in VASP, 5 runs (60 atoms): 2,589 to 4,688 s each on 16 vCPUs (AMD EPYC, Intel Xeon).", "rev-vdW-DF2 test for spin in VASP, 5 runs (60 atoms): 4,177 to 6,602 s each on 16 vCPUs (AMD EPYC, Intel Xeon)."]}